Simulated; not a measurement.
{"material": "amorphous Pr₀.₆Al₀.₄O₁.₅ on GaN", "family": "amorphous insulators on GaN and silicon carbide", "design": {"channel": "GaN", "host": "Pr", "guest": "Al", "share": 0.4, "nitrogen": 0}, "what": "one periodic stack of amorphous Pr₀.₆Al₀.₄O₁.₅ and GaN(0001), with two interfaces", "formula": "Al17Ga120Pr25H18N120O72", "method": "Quenched from the melt with the learned potential PET-MAD, and partly relaxed in r²SCAN (our DFT code) with the channel's inner planes held. The barriers use this stack's line-up, HSE06 edges for the channel, and dielectric-dependent PBE0 edges for the vibrating glass. The channel is two mirrored halves, whose backs are capped with hydrogen and face each other across a gap.", "check_against_measurements": {"summary": "Barriers for holes were compared with 18 photoemission values from three groups, mostly of simple oxides on GaN. A change of insulator within one group's values was 0.63 eV off, against 1.03 eV for predicting no change, but among the metal oxides alone it was hardly better than predicting no change. Barriers for electrons failed the same check (1.6 eV off, no better than no change), and oxynitrides, the interface's own dipole and the other properties are unchecked.", "properties": {"barrier for holes": {"bar": "missed, with an error in a change of 0.63 eV, where 0.5 was allowed and predicting no change gives 1.03", "least_change_taken_as_resolved": "0.65 eV"}}, "failed": {"barrier for electrons": "an error in a change of 1.63 eV, against a bar of 0.50 and 1.60 for predicting no change"}}, "known_limit": "Against 12 measured cases on GaN and SiC, ten of this method's conduction edges were within about 0.8 eV, as often high as low. MgO's was about 3 eV too low, and that of an oxide of Al and Ti 1.5 eV too high. So a change in the barrier for electrons between insulators was no better than predicting none. Where our DFT code holds a lanthanide's 4f shell in the core, it uses pslibrary's PAW files with an added f projector. That projector was set by agreement with VASP, so a repeat in VASP isn't wholly independent.", "caveats": ["The learned potential treated Pr as La. DFT has Pr with its 4f shell in the core, so the edges leave out any 4f levels.", "By our own rule, a cell is partly crystallised if its cations' strongest Bragg peak is over half a perfect crystal's. Glassy ones have 0.15 to 0.4 of it, and some lie between.", "The hybrid's gaps of these glasses can miss those of real films by about 2 eV either way. Silica's is 9.9 eV against a measured 8.9 (Afanas'ev and Stesmans, 2000), and MgO's barriers on GaN are 2.3 eV for holes and 0.1 for electrons, against a measured 1.2 and 2.8 (Supardan and colleagues, 2019)."], "quench_ps": 13.8, "partly_crystallised": false, "strongest_bragg_peak_of_the_cations": 0.244, "barriers_ev": {"electrons": 2.345, "holes": 0.253}, "r2scan_gap_at_one_k_point_ev": 1.687, "largest_force_left_ev_angstrom": 0.265, "structure_from_learned_potential": {"lattice_angstrom": [[9.567, 5.524, 0.0], [-9.567, 5.524, 0.0], [0.0, 0.0, 46.765]], "sites_fractional": [["Ga", 0.0032, 0.5008, 0.601], ["Ga", 0.167, 0.8325, 0.6005], ["Ga", 0.9975, 0.9992, 0.6035], ["Ga", 0.1687, 0.334, 0.599], ["Ga", 0.3336, 0.6719, 0.5985], ["Ga", 0.3357, 0.1672, 0.5914], ["Ga", 0.5013, 0.5047, 0.5978], ["Ga", 0.6677, 0.8345, 0.5999], ["Ga", 0.506, 0.0055, 0.5979], ["Ga", 0.6742, 0.3378, 0.6029], ["Ga", 0.8312, 0.667, 0.5982], ["Ga", 0.8345, 0.1658, 0.6007], ["N", 0.1662, 0.6675, 0.5855], ["N", 0.3347, 0.9996, 0.5855], ["N", 0.1653, 0.1635, 0.5868], ["N", 0.3337, 0.5021, 0.5851], ["N", 0.5033, 0.8369, 0.5859], ["N", 0.5047, 0.3365, 0.5874], ["N", 0.6661, 0.6692, 0.5849], ["N", 0.8351, 0.0008, 0.5868], ["N", 0.6728, 0.1733, 0.5859], ["N", 0.8355, 0.501, 0.5866], ["N", 0.0009, 0.8369, 0.5874], ["N", 0.0006, 0.3315, 0.587], ["Ga", 0.166, 0.6662, 0.5442], ["Ga", 0.3331, 0.9973, 0.5432], ["Ga", 0.1636, 0.1656, 0.5438], ["Ga", 0.3331, 0.5005, 0.5438], ["Ga", 0.5008, 0.8333, 0.5441], ["Ga", 0.5036, 0.3359, 0.5438], ["Ga", 0.6672, 0.6679, 0.5436], ["Ga", 0.8337, 0.0002, 0.5449], ["Ga", 0.6685, 0.1684, 0.5445], ["Ga", 0.8339, 0.4997, 0.5448], ["Ga", 0.0004, 0.8345, 0.5451], ["Ga", 0.9993, 0.3332, 0.5448], ["N", 0.0, 0.5, 0.5307], ["N", 0.1667, 0.8333, 0.5307], ["N", 0.0, 0.0, 0.5307], ["N", 0.1667, 0.3333, 0.5307], ["N", 0.3333, 0.6667, 0.5307], ["N", 0.3333, 0.1667, 0.5307], ["N", 0.5, 0.5, 0.5307], ["N", 0.6667, 0.8333, 0.5307], ["N", 0.5, 0.0, 0.5307], ["N", 0.6667, 0.3333, 0.5307], ["N", 0.8333, 0.6667, 0.5307], ["N", 0.8333, 0.1667, 0.5307], ["Ga", 0.0, 0.5, 0.4889], ["Ga", 0.1667, 0.8333, 0.4889], ["Ga", 0.0, 0.0, 0.4889], ["Ga", 0.1667, 0.3333, 0.4889], ["Ga", 0.3333, 0.6667, 0.4889], ["Ga", 0.3333, 0.1667, 0.4889], ["Ga", 0.5, 0.5, 0.4889], ["Ga", 0.6667, 0.8333, 0.4889], ["Ga", 0.5, 0.0, 0.4889], ["Ga", 0.6667, 0.3333, 0.4889], ["Ga", 0.8333, 0.6667, 0.4889], ["Ga", 0.8333, 0.1667, 0.4889], ["N", 0.1667, 0.6667, 0.4752], ["N", 0.3333, 1.0, 0.4752], ["N", 0.1667, 0.1667, 0.4752], ["N", 0.3333, 0.5, 0.4752], ["N", 0.5, 0.8333, 0.4752], ["N", 0.5, 0.3333, 0.4752], ["N", 0.6667, 0.6667, 0.4752], ["N", 0.8333, 1.0, 0.4752], ["N", 0.6667, 0.1667, 0.4752], ["N", 0.8333, 0.5, 0.4752], ["N", 0.0, 0.8333, 0.4752], ["N", 1.0, 0.3333, 0.4752], ["Ga", 0.1667, 0.6667, 0.4334], ["Ga", 0.3333, 1.0, 0.4334], ["Ga", 0.1667, 0.1667, 0.4334], ["Ga", 0.3333, 0.5, 0.4334], ["Ga", 0.5, 0.8333, 0.4334], ["Ga", 0.5, 0.3333, 0.4334], ["Ga", 0.6667, 0.6667, 0.4334], ["Ga", 0.8333, 1.0, 0.4334], ["Ga", 0.6667, 0.1667, 0.4334], ["Ga", 0.8333, 0.5, 0.4334], ["Ga", 0.0, 0.8333, 0.4334], ["Ga", 1.0, 0.3333, 0.4334], ["N", 0.0, 0.5, 0.4197], ["N", 0.1667, 0.8333, 0.4197], ["N", 0.0, 0.0, 0.4197], ["N", 0.1667, 0.3333, 0.4197], ["N", 0.3333, 0.6667, 0.4197], ["N", 0.3333, 0.1667, 0.4197], ["N", 0.5, 0.5, 0.4197], ["N", 0.6667, 0.8333, 0.4197], ["N", 0.5, 0.0, 0.4197], ["N", 0.6667, 0.3333, 0.4197], ["N", 0.8333, 0.6667, 0.4197], ["N", 0.8333, 0.1667, 0.4197], ["Ga", 0.0, 0.5, 0.3778], ["Ga", 0.1667, 0.8333, 0.3778], ["Ga", 0.0, 0.0, 0.3778], ["Ga", 0.1667, 0.3333, 0.3778], ["Ga", 0.3333, 0.6667, 0.3778], ["Ga", 0.3333, 0.1667, 0.3778], ["Ga", 0.5, 0.5, 0.3778], ["Ga", 0.6667, 0.8333, 0.3778], ["Ga", 0.5, 0.0, 0.3778], ["Ga", 0.6667, 0.3333, 0.3778], ["Ga", 0.8333, 0.6667, 0.3778], ["Ga", 0.8333, 0.1667, 0.3778], ["N", 0.1667, 0.6667, 0.3641], ["N", 0.3333, 1.0, 0.3641], ["N", 0.1667, 0.1667, 0.3641], ["N", 0.3333, 0.5, 0.3641], ["N", 0.5, 0.8333, 0.3641], ["N", 0.5, 0.3333, 0.3641], ["N", 0.6667, 0.6667, 0.3641], ["N", 0.8333, 1.0, 0.3641], ["N", 0.6667, 0.1667, 0.3641], ["N", 0.8333, 0.5, 0.3641], ["N", 0.0, 0.8333, 0.3641], ["N", 1.0, 0.3333, 0.3641], ["H", 0.3333, 1.0, 0.3423], ["H", 0.1667, 0.1667, 0.3423], ["H", 0.3333, 0.5, 0.3423], ["H", 0.5, 0.8333, 0.3423], ["H", 0.6667, 0.6667, 0.3423], ["H", 0.6667, 0.1667, 0.3423], ["H", 0.8333, 0.5, 0.3423], ["H", 0.0, 0.8333, 0.3423], ["H", 1.0, 0.3333, 0.3423], ["Ga", 0.9925, 0.4849, 0.9976], ["Ga", 0.1639, 0.8271, 0.9975], ["Ga", 0.0003, 0.0039, 0.0015], ["Ga", 0.1707, 0.3348, 0.0017], ["Ga", 0.3361, 0.665, 0.9975], ["Ga", 0.3299, 0.1648, 0.0017], ["Ga", 0.4986, 0.4958, 0.9995], ["Ga", 0.6664, 0.8288, 0.0094], ["Ga", 0.4987, 0.0021, 0.0083], ["Ga", 0.6655, 0.3327, 0.9984], ["Ga", 0.839, 0.6677, 0.9956], ["Ga", 0.8227, 0.158, 0.9992], ["N", 0.1645, 0.6589, 0.0111], ["N", 0.3284, 0.9946, 0.0139], ["N", 0.1675, 0.1674, 0.0155], ["N", 0.3389, 0.5045, 0.0144], ["N", 0.5, 0.8344, 0.0146], ["N", 0.4999, 0.3312, 0.0142], ["N", 0.6685, 0.6623, 0.0127], ["N", 0.8302, 0.9979, 0.0151], ["N", 0.6651, 0.1686, 0.0146], ["N", 0.8321, 0.4987, 0.0121], ["N", 0.001, 0.834, 0.0127], ["N", 0.9937, 0.3221, 0.0135], ["Ga", 0.1658, 0.665, 0.054], ["Ga", 0.3299, 0.999, 0.0564], ["Ga", 0.167, 0.1674, 0.0564], ["Ga", 0.3344, 0.5008, 0.0556], ["Ga", 0.4977, 0.8315, 0.0575], ["Ga", 0.5005, 0.3331, 0.0555], ["Ga", 0.6675, 0.6627, 0.0559], ["Ga", 0.8356, 0.0025, 0.0569], ["Ga", 0.669, 0.1697, 0.0566], ["Ga", 0.8337, 0.5003, 0.0543], ["Ga", 0.9998, 0.8326, 0.0546], ["Ga", 0.9995, 0.3327, 0.0551], ["N", 0.0, 0.5, 0.0692], ["N", 0.1667, 0.8333, 0.0692], ["N", 0.0, 0.0, 0.0692], ["N", 0.1667, 0.3333, 0.0692], ["N", 0.3333, 0.6667, 0.0692], ["N", 0.3333, 0.1667, 0.0692], ["N", 0.5, 0.5, 0.0692], ["N", 0.6667, 0.8333, 0.0692], ["N", 0.5, 0.0, 0.0692], ["N", 0.6667, 0.3333, 0.0692], ["N", 0.8333, 0.6667, 0.0692], ["N", 0.8333, 0.1667, 0.0692], ["Ga", 0.0, 0.5, 0.1111], ["Ga", 0.1667, 0.8333, 0.1111], ["Ga", 0.0, 0.0, 0.1111], ["Ga", 0.1667, 0.3333, 0.1111], ["Ga", 0.3333, 0.6667, 0.1111], ["Ga", 0.3333, 0.1667, 0.1111], ["Ga", 0.5, 0.5, 0.1111], ["Ga", 0.6667, 0.8333, 0.1111], ["Ga", 0.5, 0.0, 0.1111], ["Ga", 0.6667, 0.3333, 0.1111], ["Ga", 0.8333, 0.6667, 0.1111], ["Ga", 0.8333, 0.1667, 0.1111], ["N", 0.1667, 0.6667, 0.1248], ["N", 0.3333, 1.0, 0.1248], ["N", 0.1667, 0.1667, 0.1248], ["N", 0.3333, 0.5, 0.1248], ["N", 0.5, 0.8333, 0.1248], ["N", 0.5, 0.3333, 0.1248], ["N", 0.6667, 0.6667, 0.1248], ["N", 0.8333, 1.0, 0.1248], ["N", 0.6667, 0.1667, 0.1248], ["N", 0.8333, 0.5, 0.1248], ["N", 0.0, 0.8333, 0.1248], ["N", 1.0, 0.3333, 0.1248], ["Ga", 0.1667, 0.6667, 0.1666], ["Ga", 0.3333, 1.0, 0.1666], ["Ga", 0.1667, 0.1667, 0.1666], ["Ga", 0.3333, 0.5, 0.1666], ["Ga", 0.5, 0.8333, 0.1666], ["Ga", 0.5, 0.3333, 0.1666], ["Ga", 0.6667, 0.6667, 0.1666], ["Ga", 0.8333, 1.0, 0.1666], ["Ga", 0.6667, 0.1667, 0.1666], ["Ga", 0.8333, 0.5, 0.1666], ["Ga", 0.0, 0.8333, 0.1666], ["Ga", 1.0, 0.3333, 0.1666], ["N", 0.0, 0.5, 0.1803], ["N", 0.1667, 0.8333, 0.1803], ["N", 0.0, 0.0, 0.1803], ["N", 0.1667, 0.3333, 0.1803], ["N", 0.3333, 0.6667, 0.1803], ["N", 0.3333, 0.1667, 0.1803], ["N", 0.5, 0.5, 0.1803], ["N", 0.6667, 0.8333, 0.1803], ["N", 0.5, 0.0, 0.1803], ["N", 0.6667, 0.3333, 0.1803], ["N", 0.8333, 0.6667, 0.1803], ["N", 0.8333, 0.1667, 0.1803], ["Ga", 0.0, 0.5, 0.2221], ["Ga", 0.1667, 0.8333, 0.2221], ["Ga", 0.0, 0.0, 0.2221], ["Ga", 0.1667, 0.3333, 0.2221], ["Ga", 0.3333, 0.6667, 0.2221], ["Ga", 0.3333, 0.1667, 0.2221], ["Ga", 0.5, 0.5, 0.2221], ["Ga", 0.6667, 0.8333, 0.2221], ["Ga", 0.5, 0.0, 0.2221], ["Ga", 0.6667, 0.3333, 0.2221], ["Ga", 0.8333, 0.6667, 0.2221], ["Ga", 0.8333, 0.1667, 0.2221], ["N", 0.1667, 0.6667, 0.2358], ["N", 0.3333, 1.0, 0.2358], ["N", 0.1667, 0.1667, 0.2358], ["N", 0.3333, 0.5, 0.2358], ["N", 0.5, 0.8333, 0.2358], ["N", 0.5, 0.3333, 0.2358], ["N", 0.6667, 0.6667, 0.2358], ["N", 0.8333, 1.0, 0.2358], ["N", 0.6667, 0.1667, 0.2358], ["N", 0.8333, 0.5, 0.2358], ["N", 0.0, 0.8333, 0.2358], ["N", 1.0, 0.3333, 0.2358], ["H", 0.3333, 1.0, 0.2576], ["H", 0.1667, 0.1667, 0.2576], ["H", 0.3333, 0.5, 0.2576], ["H", 0.5, 0.8333, 0.2576], ["H", 0.6667, 0.6667, 0.2576], ["H", 0.6667, 0.1667, 0.2576], ["H", 0.8333, 0.5, 0.2576], ["H", 0.0, 0.8333, 0.2576], ["H", 1.0, 0.3333, 0.2576], ["O", 0.1313, 0.7654, 0.8567], ["O", 0.538, 0.693, 0.905], ["Al", 0.2551, 0.7436, 0.7296], ["O", 0.169, 0.8337, 0.9584], ["O", 0.2586, 0.0572, 0.8788], ["Al", 0.2723, 0.4034, 0.7827], ["O", 0.6283, 0.3007, 0.9596], ["Al", 0.9531, 0.3209, 0.8112], ["O", 0.9345, 0.174, 0.8305], ["O", 0.1851, 0.2492, 0.9053], ["O", 0.5233, 0.3031, 0.7946], ["O", 0.2957, 0.4873, 0.6839], ["O", 0.641, 0.1489, 0.6903], ["O", 0.8096, 0.1378, 0.6416], ["Al", 0.6681, 0.1643, 0.6535], ["O", 0.9596, 0.436, 0.9595], ["O", 0.7712, 0.9561, 0.6936], ["O", 0.3432, 0.669, 0.6377], ["O", 0.9877, 0.0215, 0.6428], ["O", 0.8989, 0.072, 0.7511], ["Pr", 0.8158, 0.8179, 0.7282], ["O", 0.5594, 0.0042, 0.9056], ["Pr", 0.1071, 0.387, 0.8672], ["O", 0.6065, 0.8882, 0.8484], ["O", 0.0126, 0.8195, 0.9019], ["Pr", 0.0545, 0.4211, 0.6816], ["Al", 0.5651, 0.9675, 0.8193], ["O", 0.246, 0.2414, 0.7982], ["Al", 0.098, 0.8973, 0.8689], ["Al", 0.5603, 0.7229, 0.7819], ["O", 0.1931, 0.371, 0.9638], ["Pr", 0.7024, 0.2635, 0.9132], ["O", 0.1555, 0.5181, 0.9079], ["O", 0.0074, 0.4972, 0.6398], ["O", 0.8925, 0.4662, 0.705], ["Al", 0.3412, 0.5179, 0.6484], ["O", 0.0427, 0.2173, 0.6963], ["Pr", 0.6547, 0.0253, 0.7331], ["O", 0.4718, 0.2967, 0.9115], ["O", 0.1894, 0.6154, 0.7553], ["O", 0.3109, 0.6083, 0.8541], ["Pr", 0.3771, 0.1419, 0.8271], ["Pr", 0.3809, 0.825, 0.8747], ["O", 0.9546, 0.8571, 0.7698], ["O", 0.7682, 0.1166, 0.9611], ["Pr", 0.755, 0.6727, 0.9115], ["Pr", 0.369, 0.8716, 0.6702], ["O", 0.6908, 0.8312, 0.6401], ["Al", 0.481, 0.3108, 0.9489], ["Al", 0.1046, 0.8484, 0.7756], ["O", 0.4292, 0.8537, 0.7194], ["O", 0.3305, 0.1678, 0.9625], ["Al", 0.6632, 0.6647, 0.6537], ["Pr", 0.8269, 0.005, 0.8684], ["Al", 0.0533, 0.1806, 0.7326], ["Pr", 0.4451, 0.5381, 0.7209], ["O", 0.8553, 0.6824, 0.957], ["Pr", 0.93, 0.5138, 0.7559], ["Pr", 0.348, 0.5153, 0.9294], ["Pr", 0.2173, 0.1909, 0.6759], ["Pr", 0.9927, 0.236, 0.9385], ["Al", 0.6254, 0.4913, 0.7793], ["O", 0.9726, 0.4496, 0.837], ["Pr", 0.6513, 0.3685, 0.7027], ["O", 0.1395, 0.0792, 0.7273], ["O", 0.8198, 0.9267, 0.9138], ["Pr", 0.1287, 0.9967, 0.9351], ["O", 0.6553, 0.6211, 0.6895], ["O", 0.8487, 0.2975, 0.7814], ["O", 0.5219, 0.0267, 0.6365], ["O", 0.6791, 0.3209, 0.642], ["O", 0.3927, 0.5938, 0.7956], ["O", 0.5872, 0.8922, 0.7885], ["Al", 0.1491, 0.935, 0.7138], ["O", 0.7254, 0.6408, 0.8621], ["O", 0.7666, 0.4676, 0.7957], ["O", 0.4473, 0.4403, 0.7646], ["O", 0.823, 0.4934, 0.9036], ["O", 0.3774, 0.3411, 0.8574], ["O", 0.4018, 0.7035, 0.9607], ["O", 0.1744, 0.6835, 0.6955], ["O", 0.6045, 0.2079, 0.7514], ["O", 0.799, 0.6531, 0.6369], ["O", 0.1899, 0.3328, 0.7481], ["O", 0.999, 0.9424, 0.8458], ["Pr", 0.6218, 0.8946, 0.9369], ["O", 0.2072, 0.3499, 0.6374], ["Al", 0.672, 0.2703, 0.7884], ["Pr", 0.8895, 0.6103, 0.8359], ["O", 0.5069, 0.4754, 0.9601], ["O", 0.225, 0.0019, 0.7922], ["O", 0.0007, 0.0489, 0.9641], ["O", 0.9872, 0.8179, 0.7005], ["O", 0.044, 0.69, 0.7932], ["Pr", 0.0328, 0.6218, 0.9288], ["Al", 0.8248, 0.9929, 0.658], ["Al", 0.3237, 0.2391, 0.8884], ["O", 0.5947, 0.7448, 0.7453], ["O", 0.4161, 0.3136, 0.7071], ["O", 0.1317, 0.4083, 0.8019], ["O", 0.3879, 0.9039, 0.8294], ["O", 0.6505, 0.6444, 0.7989], ["O", 0.7093, 0.524, 0.7442], ["Pr", 0.0149, 0.0554, 0.7984], ["O", 0.1752, 0.8307, 0.639], ["Pr", 0.5127, 0.5856, 0.8448], ["O", 0.5024, 0.5322, 0.6378], ["Pr", 0.9819, 0.6737, 0.6658], ["Pr", 0.3644, 0.2013, 0.7544], ["Pr", 0.229, 0.6599, 0.8091], ["O", 0.8883, 0.2284, 0.8939], ["O", 0.2767, 0.0144, 0.6878], ["O", 0.616, 0.1455, 0.8169], ["O", 0.1907, 0.8574, 0.7423]]}, "structure_after_r2scan": {"lattice_angstrom": [[9.567, 5.524, 0.0], [-9.567, 5.524, 0.0], [0.0, 0.0, 46.765]], "sites_fractional": [["Ga", 0.0019, 0.4997, 0.6026], ["Ga", 0.1624, 0.8281, 0.6018], ["Ga", 0.997, 0.9984, 0.6033], ["Ga", 0.1693, 0.3347, 0.6005], ["Ga", 0.3325, 0.6707, 0.5988], ["Ga", 0.3349, 0.1655, 0.5925], ["Ga", 0.5012, 0.5045, 0.5981], ["Ga", 0.6676, 0.834, 0.5995], ["Ga", 0.5032, 0.0017, 0.5977], ["Ga", 0.6725, 0.3349, 0.6033], ["Ga", 0.8323, 0.6661, 0.5977], ["Ga", 0.8332, 0.1645, 0.6007], ["N", 0.1644, 0.6651, 0.5858], ["N", 0.3315, 0.9968, 0.5859], ["N", 0.1656, 0.1645, 0.5872], ["N", 0.3334, 0.5011, 0.5854], ["N", 0.5024, 0.8343, 0.5855], ["N", 0.5038, 0.3355, 0.5875], ["N", 0.6659, 0.6682, 0.5846], ["N", 0.8349, 0.0004, 0.5864], ["N", 0.6709, 0.1708, 0.5859], ["N", 0.8343, 0.4982, 0.5867], ["N", 0.0005, 0.8368, 0.5869], ["N", 0.0008, 0.3311, 0.5876], ["Ga", 0.1655, 0.6658, 0.5448], ["Ga", 0.3324, 0.9969, 0.5438], ["Ga", 0.1637, 0.166, 0.5444], ["Ga", 0.3329, 0.5004, 0.5443], ["Ga", 0.5006, 0.8328, 0.5442], ["Ga", 0.5034, 0.3357, 0.5442], ["Ga", 0.667, 0.6677, 0.5437], ["Ga", 0.8337, 0.0003, 0.5449], ["Ga", 0.6684, 0.1682, 0.5447], ["Ga", 0.834, 0.4991, 0.5452], ["Ga", 0.0006, 0.8347, 0.5452], ["Ga", 0.9996, 0.3335, 0.5455], ["N", 0.0, 0.5, 0.5307], ["N", 0.1667, 0.8333, 0.5307], ["N", 0.0, 0.0, 0.5307], ["N", 0.1667, 0.3333, 0.5307], ["N", 0.3333, 0.6667, 0.5307], ["N", 0.3333, 0.1667, 0.5307], ["N", 0.5, 0.5, 0.5307], ["N", 0.6667, 0.8333, 0.5307], ["N", 0.5, 0.0, 0.5307], ["N", 0.6667, 0.3333, 0.5307], ["N", 0.8333, 0.6667, 0.5307], ["N", 0.8333, 0.1667, 0.5307], ["Ga", 0.0, 0.5, 0.4889], ["Ga", 0.1667, 0.8333, 0.4889], ["Ga", 0.0, 0.0, 0.4889], ["Ga", 0.1667, 0.3333, 0.4889], ["Ga", 0.3333, 0.6667, 0.4889], ["Ga", 0.3333, 0.1667, 0.4889], ["Ga", 0.5, 0.5, 0.4889], ["Ga", 0.6667, 0.8333, 0.4889], ["Ga", 0.5, 0.0, 0.4889], ["Ga", 0.6667, 0.3333, 0.4889], ["Ga", 0.8333, 0.6667, 0.4889], ["Ga", 0.8333, 0.1667, 0.4889], ["N", 0.1667, 0.6667, 0.4752], ["N", 0.3333, 1.0, 0.4752], ["N", 0.1667, 0.1667, 0.4752], ["N", 0.3333, 0.5, 0.4752], ["N", 0.5, 0.8333, 0.4752], ["N", 0.5, 0.3333, 0.4752], ["N", 0.6667, 0.6667, 0.4752], ["N", 0.8333, 1.0, 0.4752], ["N", 0.6667, 0.1667, 0.4752], ["N", 0.8333, 0.5, 0.4752], ["N", 0.0, 0.8333, 0.4752], ["N", 1.0, 0.3333, 0.4752], ["Ga", 0.1667, 0.6667, 0.4334], ["Ga", 0.3333, 1.0, 0.4334], ["Ga", 0.1667, 0.1667, 0.4334], ["Ga", 0.3333, 0.5, 0.4334], ["Ga", 0.5, 0.8333, 0.4334], ["Ga", 0.5, 0.3333, 0.4334], ["Ga", 0.6667, 0.6667, 0.4334], ["Ga", 0.8333, 1.0, 0.4334], ["Ga", 0.6667, 0.1667, 0.4334], ["Ga", 0.8333, 0.5, 0.4334], ["Ga", 0.0, 0.8333, 0.4334], ["Ga", 1.0, 0.3333, 0.4334], ["N", 0.0, 0.5, 0.4197], ["N", 0.1667, 0.8333, 0.4197], ["N", 0.0, 0.0, 0.4197], ["N", 0.1667, 0.3333, 0.4197], ["N", 0.3333, 0.6667, 0.4197], ["N", 0.3333, 0.1667, 0.4197], ["N", 0.5, 0.5, 0.4197], ["N", 0.6667, 0.8333, 0.4197], ["N", 0.5, 0.0, 0.4197], ["N", 0.6667, 0.3333, 0.4197], ["N", 0.8333, 0.6667, 0.4197], ["N", 0.8333, 0.1667, 0.4197], ["Ga", 0.0, 0.5, 0.3778], ["Ga", 0.1667, 0.8333, 0.3778], ["Ga", 0.0, 0.0, 0.3778], ["Ga", 0.1667, 0.3333, 0.3778], ["Ga", 0.3333, 0.6667, 0.3778], ["Ga", 0.3333, 0.1667, 0.3778], ["Ga", 0.5, 0.5, 0.3778], ["Ga", 0.6667, 0.8333, 0.3778], ["Ga", 0.5, 0.0, 0.3778], ["Ga", 0.6667, 0.3333, 0.3778], ["Ga", 0.8333, 0.6667, 0.3778], ["Ga", 0.8333, 0.1667, 0.3778], ["N", 0.1667, 0.6667, 0.3641], ["N", 0.3333, 1.0, 0.3641], ["N", 0.1667, 0.1667, 0.3641], ["N", 0.3333, 0.5, 0.3641], ["N", 0.5, 0.8333, 0.3641], ["N", 0.5, 0.3333, 0.3641], ["N", 0.6667, 0.6667, 0.3641], ["N", 0.8333, 1.0, 0.3641], ["N", 0.6667, 0.1667, 0.3641], ["N", 0.8333, 0.5, 0.3641], ["N", 0.0, 0.8333, 0.3641], ["N", 1.0, 0.3333, 0.3641], ["H", 0.3333, 1.0, 0.3423], ["H", 0.1667, 0.1667, 0.3423], ["H", 0.3333, 0.5, 0.3423], ["H", 0.5, 0.8333, 0.3423], ["H", 0.6667, 0.6667, 0.3423], ["H", 0.6667, 0.1667, 0.3423], ["H", 0.8333, 0.5, 0.3423], ["H", 0.0, 0.8333, 0.3423], ["H", 1.0, 0.3333, 0.3423], ["Ga", 0.9935, 0.4891, 0.9973], ["Ga", 0.1634, 0.8267, 0.9976], ["Ga", 0.0058, 0.001, 0.9981], ["Ga", 0.1648, 0.3321, 0.9993], ["Ga", 0.3362, 0.6693, 0.9985], ["Ga", 0.3313, 0.1674, 0.0043], ["Ga", 0.4962, 0.4987, 0.9993], ["Ga", 0.6688, 0.8334, 0.0074], ["Ga", 0.4993, 0.0037, 0.0078], ["Ga", 0.6671, 0.3367, 0.9982], ["Ga", 0.8361, 0.6673, 0.9955], ["Ga", 0.8239, 0.16, 0.9988], ["N", 0.1651, 0.6613, 0.012], ["N", 0.3283, 0.9942, 0.0145], ["N", 0.1644, 0.1672, 0.015], ["N", 0.3328, 0.502, 0.0135], ["N", 0.5024, 0.8371, 0.0151], ["N", 0.5024, 0.3363, 0.0147], ["N", 0.6665, 0.6647, 0.0127], ["N", 0.8367, 0.9997, 0.0137], ["N", 0.6658, 0.1708, 0.0143], ["N", 0.8322, 0.5006, 0.0126], ["N", 0.0007, 0.8325, 0.0126], ["N", 0.9927, 0.3245, 0.0133], ["Ga", 0.1655, 0.6652, 0.0541], ["Ga", 0.33, 0.9983, 0.0565], ["Ga", 0.1651, 0.1672, 0.0558], ["Ga", 0.3329, 0.4996, 0.0549], ["Ga", 0.4986, 0.8319, 0.0573], ["Ga", 0.5017, 0.3347, 0.0557], ["Ga", 0.6673, 0.6637, 0.0554], ["Ga", 0.8368, 0.0025, 0.0558], ["Ga", 0.6692, 0.1702, 0.0562], ["Ga", 0.8338, 0.5007, 0.0541], ["Ga", 0.9997, 0.833, 0.0542], ["Ga", 0.9996, 0.3331, 0.0547], ["N", 0.0, 0.5, 0.0692], ["N", 0.1667, 0.8333, 0.0692], ["N", 0.0, 0.0, 0.0692], ["N", 0.1667, 0.3333, 0.0692], ["N", 0.3333, 0.6667, 0.0692], ["N", 0.3333, 0.1667, 0.0692], ["N", 0.5, 0.5, 0.0692], ["N", 0.6667, 0.8333, 0.0692], ["N", 0.5, 0.0, 0.0692], ["N", 0.6667, 0.3333, 0.0692], ["N", 0.8333, 0.6667, 0.0692], ["N", 0.8333, 0.1667, 0.0692], ["Ga", 0.0, 0.5, 0.1111], ["Ga", 0.1667, 0.8333, 0.1111], ["Ga", 0.0, 0.0, 0.1111], ["Ga", 0.1667, 0.3333, 0.1111], ["Ga", 0.3333, 0.6667, 0.1111], ["Ga", 0.3333, 0.1667, 0.1111], ["Ga", 0.5, 0.5, 0.1111], ["Ga", 0.6667, 0.8333, 0.1111], ["Ga", 0.5, 0.0, 0.1111], ["Ga", 0.6667, 0.3333, 0.1111], ["Ga", 0.8333, 0.6667, 0.1111], ["Ga", 0.8333, 0.1667, 0.1111], ["N", 0.1667, 0.6667, 0.1248], ["N", 0.3333, 1.0, 0.1248], ["N", 0.1667, 0.1667, 0.1248], ["N", 0.3333, 0.5, 0.1248], ["N", 0.5, 0.8333, 0.1248], ["N", 0.5, 0.3333, 0.1248], ["N", 0.6667, 0.6667, 0.1248], ["N", 0.8333, 1.0, 0.1248], ["N", 0.6667, 0.1667, 0.1248], ["N", 0.8333, 0.5, 0.1248], ["N", 0.0, 0.8333, 0.1248], ["N", 1.0, 0.3333, 0.1248], ["Ga", 0.1667, 0.6667, 0.1666], ["Ga", 0.3333, 1.0, 0.1666], ["Ga", 0.1667, 0.1667, 0.1666], ["Ga", 0.3333, 0.5, 0.1666], ["Ga", 0.5, 0.8333, 0.1666], ["Ga", 0.5, 0.3333, 0.1666], ["Ga", 0.6667, 0.6667, 0.1666], ["Ga", 0.8333, 1.0, 0.1666], ["Ga", 0.6667, 0.1667, 0.1666], ["Ga", 0.8333, 0.5, 0.1666], ["Ga", 0.0, 0.8333, 0.1666], ["Ga", 1.0, 0.3333, 0.1666], ["N", 0.0, 0.5, 0.1803], ["N", 0.1667, 0.8333, 0.1803], ["N", 0.0, 0.0, 0.1803], ["N", 0.1667, 0.3333, 0.1803], ["N", 0.3333, 0.6667, 0.1803], ["N", 0.3333, 0.1667, 0.1803], ["N", 0.5, 0.5, 0.1803], ["N", 0.6667, 0.8333, 0.1803], ["N", 0.5, 0.0, 0.1803], ["N", 0.6667, 0.3333, 0.1803], ["N", 0.8333, 0.6667, 0.1803], ["N", 0.8333, 0.1667, 0.1803], ["Ga", 0.0, 0.5, 0.2221], ["Ga", 0.1667, 0.8333, 0.2221], ["Ga", 0.0, 0.0, 0.2221], ["Ga", 0.1667, 0.3333, 0.2221], ["Ga", 0.3333, 0.6667, 0.2221], ["Ga", 0.3333, 0.1667, 0.2221], ["Ga", 0.5, 0.5, 0.2221], ["Ga", 0.6667, 0.8333, 0.2221], ["Ga", 0.5, 0.0, 0.2221], ["Ga", 0.6667, 0.3333, 0.2221], ["Ga", 0.8333, 0.6667, 0.2221], ["Ga", 0.8333, 0.1667, 0.2221], ["N", 0.1667, 0.6667, 0.2358], ["N", 0.3333, 1.0, 0.2358], ["N", 0.1667, 0.1667, 0.2358], ["N", 0.3333, 0.5, 0.2358], ["N", 0.5, 0.8333, 0.2358], ["N", 0.5, 0.3333, 0.2358], ["N", 0.6667, 0.6667, 0.2358], ["N", 0.8333, 1.0, 0.2358], ["N", 0.6667, 0.1667, 0.2358], ["N", 0.8333, 0.5, 0.2358], ["N", 0.0, 0.8333, 0.2358], ["N", 1.0, 0.3333, 0.2358], ["H", 0.3333, 1.0, 0.2576], ["H", 0.1667, 0.1667, 0.2576], ["H", 0.3333, 0.5, 0.2576], ["H", 0.5, 0.8333, 0.2576], ["H", 0.6667, 0.6667, 0.2576], ["H", 0.6667, 0.1667, 0.2576], ["H", 0.8333, 0.5, 0.2576], ["H", 0.0, 0.8333, 0.2576], ["H", 1.0, 0.3333, 0.2576], ["O", 0.1123, 0.7723, 0.8579], ["O", 0.5246, 0.6901, 0.9067], ["Al", 0.2486, 0.7429, 0.7309], ["O", 0.1726, 0.8278, 0.9585], ["O", 0.2448, 0.0749, 0.8772], ["Al", 0.2731, 0.4065, 0.7857], ["O", 0.6297, 0.3127, 0.9594], ["Al", 0.941, 0.3286, 0.8105], ["O", 0.9157, 0.1818, 0.8317], ["O", 0.1999, 0.3033, 0.8977], ["O", 0.5158, 0.301, 0.7897], ["O", 0.3139, 0.5125, 0.6857], ["O", 0.6201, 0.1214, 0.6891], ["O", 0.8023, 0.131, 0.6408], ["Al", 0.6572, 0.1499, 0.653], ["O", 0.9628, 0.4525, 0.9596], ["O", 0.7832, 0.9602, 0.6931], ["O", 0.3401, 0.6687, 0.6378], ["O", 0.9887, 0.024, 0.6425], ["O", 0.8777, 0.068, 0.7495], ["Pr", 0.8255, 0.835, 0.7299], ["O", 0.5031, 0.003, 0.9059], ["Pr", 0.0794, 0.406, 0.869], ["O", 0.5777, 0.8799, 0.8465], ["O", 0.008, 0.8486, 0.9028], ["Pr", 0.0695, 0.4395, 0.6835], ["Al", 0.5379, 0.9604, 0.8172], ["O", 0.2684, 0.2793, 0.8103], ["Al", 0.0872, 0.9112, 0.8686], ["Al", 0.5494, 0.7244, 0.7813], ["O", 0.163, 0.3416, 0.9609], ["Pr", 0.6878, 0.2749, 0.9118], ["O", 0.1741, 0.5845, 0.905], ["O", 0.9985, 0.4919, 0.6412], ["O", 0.8844, 0.4579, 0.7043], ["Al", 0.3462, 0.5227, 0.6498], ["O", 0.0564, 0.2401, 0.6992], ["Pr", 0.6438, 0.0134, 0.7338], ["O", 0.4374, 0.271, 0.9149], ["O", 0.1665, 0.6086, 0.7551], ["O", 0.2946, 0.5992, 0.8521], ["Pr", 0.3835, 0.1574, 0.8271], ["Pr", 0.3437, 0.8088, 0.8728], ["O", 0.9588, 0.8854, 0.7721], ["O", 0.7625, 0.0989, 0.9619], ["Pr", 0.7508, 0.699, 0.9113], ["Pr", 0.3575, 0.864, 0.6708], ["O", 0.6928, 0.8322, 0.6393], ["Al", 0.4769, 0.3181, 0.9504], ["Al", 0.1071, 0.872, 0.7764], ["O", 0.4203, 0.8425, 0.719], ["O", 0.3406, 0.1704, 0.9661], ["Al", 0.6695, 0.6685, 0.6527], ["Pr", 0.8038, 0.9687, 0.861], ["Al", 0.0377, 0.166, 0.7328], ["Pr", 0.4825, 0.5457, 0.718], ["O", 0.8393, 0.6745, 0.9573], ["Pr", 0.9163, 0.5296, 0.7547], ["Pr", 0.3209, 0.5204, 0.93], ["Pr", 0.2081, 0.1827, 0.6767], ["Pr", 0.9666, 0.1779, 0.9342], ["Al", 0.6093, 0.4889, 0.7785], ["O", 0.9701, 0.4726, 0.8333], ["Pr", 0.6412, 0.3356, 0.7042], ["O", 0.1097, 0.0572, 0.7221], ["O", 0.7983, 0.9508, 0.9105], ["Pr", 0.1935, 0.011, 0.9325], ["O", 0.6796, 0.6354, 0.6882], ["O", 0.8417, 0.3094, 0.7801], ["O", 0.5118, 0.0126, 0.636], ["O", 0.6666, 0.3072, 0.6422], ["O", 0.3825, 0.5977, 0.7952], ["O", 0.5717, 0.8933, 0.7864], ["Al", 0.1396, 0.9189, 0.7141], ["O", 0.7346, 0.7095, 0.8611], ["O", 0.7556, 0.4761, 0.7949], ["O", 0.4297, 0.4417, 0.7633], ["O", 0.7965, 0.5073, 0.9022], ["O", 0.4429, 0.3596, 0.8592], ["O", 0.4009, 0.7117, 0.962], ["O", 0.166, 0.6834, 0.6967], ["O", 0.6044, 0.2067, 0.7481], ["O", 0.8022, 0.6541, 0.6359], ["O", 0.1664, 0.2658, 0.758], ["O", 0.9943, 0.9475, 0.8424], ["Pr", 0.5869, 0.898, 0.9329], ["O", 0.2116, 0.3538, 0.639], ["Al", 0.6635, 0.271, 0.7859], ["Pr", 0.8805, 0.6414, 0.8315], ["O", 0.4885, 0.4764, 0.9601], ["O", 0.2237, 0.034, 0.7908], ["O", 0.0243, 0.0233, 0.9595], ["O", 0.977, 0.7722, 0.7106], ["O", 0.0389, 0.7093, 0.7924], ["Pr", 0.008, 0.6253, 0.9284], ["Al", 0.8247, 0.9928, 0.6575], ["Al", 0.3279, 0.2604, 0.8861], ["O", 0.5979, 0.7489, 0.7453], ["O", 0.4111, 0.3045, 0.7054], ["O", 0.1164, 0.399, 0.8001], ["O", 0.3603, 0.8953, 0.8261], ["O", 0.6354, 0.6411, 0.7993], ["O", 0.6862, 0.5168, 0.7428], ["Pr", 0.0354, 0.0992, 0.7988], ["O", 0.1559, 0.8144, 0.6399], ["Pr", 0.4994, 0.5871, 0.8442], ["O", 0.5059, 0.5369, 0.6379], ["Pr", 0.9617, 0.6594, 0.669], ["Pr", 0.3494, 0.2008, 0.7531], ["Pr", 0.2058, 0.648, 0.8077], ["O", 0.881, 0.2603, 0.8982], ["O", 0.256, 0.9972, 0.6863], ["O", 0.5983, 0.1418, 0.8141], ["O", 0.2058, 0.8757, 0.7446]]}, "definitions": "The barrier for holes is the channel's valence edge less the insulator's, and that for electrons is the insulator's conduction edge less the channel's. By our own rule, the glass's valence edge passes over one filled level for every 20 anions, which in oxides usually puts it 0.2 to 0.7 eV under the highest, and with nitrogen can put it further. Its conduction edge passes over up to as many empty levels that are spread over fewer than ten atoms.", "run_times": ["r²SCAN and HSE06 on the channel's crystal in our DFT code (4 atoms): 11 s on 16 vCPUs (Intel Xeon).", "melt, quench and vibrations of the glass with PET-MAD, 6 runs (100 atoms): 1,958 to 5,308 s each on 4 vCPUs (AMD EPYC).", "r²SCAN relaxation of the glass in our DFT code, 6 runs (100 atoms): 185 to 759 s each on 16 vCPUs (AMD EPYC, Intel Xeon).", "levels of the glass in our DFT code, once with HSE06 and twice with dielectric-dependent PBE0, 6 runs (100 atoms): 222 to 476 s each on 16 vCPUs (AMD EPYC, Intel Xeon).", "melt and quench of the insulator on the channel with PET-MAD, 10 runs (282 atoms): 1,151 to 1,733 s each on 16 vCPUs (AMD EPYC).", "r²SCAN relaxation of the stack in our DFT code, 10 runs (372 atoms): 466 to 1,408 s each on 16 vCPUs (AMD EPYC, Intel Xeon)."]}